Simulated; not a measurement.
{"formula": "MnO", "space_group": "R-3m", "property": "the elastic constants, and the bulk, shear and Young's moduli", "method": {"name": "small strains, starting from the crystal as relaxed in PBEsol", "program": "our DFT code", "run_in": "PBEsol", "as_run": ["Our DFT code strained the relaxed crystal, in PBEsol."], "by_quantity": ["elastic constant C₁₁, elastic constant C₁₂, elastic constant C₁₃, elastic constant C₃₃, elastic constant C₄₄, elastic constant C₆₆: PBEsol; in the listed cell's axes, as a mean over any domains of the calculated R-3m structure"], "in_general": "The cell is strained slightly along each independent direction, its atoms are relaxed, and the elastic constants are read from the stresses, in the ground state's own method and magnetic order. The moduli are Hill's means for a dense polycrystal at 0 K. They say how a perfect crystal gives at first, and nothing of when it yields or breaks. Our DFT code, VASP or ABINIT gives the forces and stresses, and our own scripts fit the constants to them. Outside our DFT code they also relax the atoms, and they correct VASP's stress for its cutoff."}, "notes": ["Our DFT code strained the relaxed crystal, in PBEsol."], "values": {"bulk_modulus_in_GPa": 162, "shear_modulus_in_GPa": 48, "Young's_modulus_in_GPa": 132}, "structure": {"cell": {"a": 3.144, "c": 7.271}, "sites": [["Mn", "3a", 0, 0, 0], ["O", "3b", 0, 0, 0.5]], "relaxed_in": "PBEsol", "starting_structure": "a measured one from the Crystallography Open Database"}, "notes_on_the_results": {"notes": ["Elastic constants in GPa (atoms relaxed under strains of about 1%, x along a and y in the plane of a and b): C₁₁ = 264, C₁₂ = 146, C₁₃ = 116, C₃₃ = 200, C₄₄ = 37.8, C₁₄ = 8.5.", "A polycrystal, by Hill's mean: bulk modulus 162 GPa, shear modulus 48.3 GPa, Young's modulus 132 GPa, Poisson's ratio 0.36."]}, "run_times": {"this_calculation": ["Our DFT code, PBEsol relaxation in a fixed cell for the elastic constants, 4 runs (4 atoms, 1,323 k-points, spin-polarised, 1 step): 2 to 13 s each on 16 vCPUs, summing to 21 s.", "Our DFT code, PBEsol relaxation in a fixed cell for the elastic constants (4 atoms, 1,323 k-points, spin-polarised, 1 step): 3 s on 4 vCPUs (Intel Xeon).", "Together these used 5.8 vCPU-minutes."]}}